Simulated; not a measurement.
{"formula": "CaIrO3", "space_group": "P6_322", "property": "magnetocrystalline anisotropy and orbital moments", "method": {"name": "r²SCAN with spin–orbit coupling, by second variation with a local stand-in for r²SCAN's exchange–correlation kernel in the spins' response", "program": "dft", "known_error": "On 20 ferromagnetic metals in our tests, given their measured structures and orders, it had the measured easy direction for 15 and the anisotropy constant within a factor of two for 10, but another order can reverse its sign."}, "notes": ["These values belong to the calculated collinear order, which may well not be the real one, and another order would have others.", "The finest k-mesh has 2,744 points, with 84 empty bands and a smearing of 0.1 eV.", "The remaining notes are on the crystal's structure and ground state.", "Without a U, r²SCAN can turn an insulating oxide or halide with moments into a metal.", "r²SCAN can give a metal moments that are too large, or that the real one lacks, and can choose the wrong order."], "caution": "The crystal's structure or ground state is in some doubt; see the notes after the results.", "structure": {"cell": {"a": 5.49, "c": 5.179}, "sites": [["Ca", "2c", "1/3", "2/3", 0.25], ["Ir", "2b", 0, 0, 0.25], ["O", "6g", 0.7167, 0, 0]], "relaxed_in": "r²SCAN", "starting_structure": "a calculated one from the Alexandria database"}, "values": {"anisotropy_constant_MJ_per_m3": null}, "ground_state": {"method": "r²SCAN", "program": "dft", "energy_above_hull_meV_per_atom": 84, "magnetic_order": "ferromagnetic", "kind_of_order_is_decided_in_this_method": false}, "notes_on_the_results": {"notes": ["None of the figures below is given as a value, since it is an oxide or a halide that comes out as a metal, which is often false and then spoils the anisotropy.", "Spin–orbit coupling is added to the collinear state by second variation. In r²SCAN the spin moments within atomic spheres are Ir 0.19, O 0.05 μB. The net spin moment gives μ₀M = 0.07 T.", "The spins come out lying in the plane at right angles to c. Along c they cost 0.97 meV per magnetic atom more, so K = −2.30 MJ/m³, to within about 2.12 from the k-points and their smearing.", "Orbital moments within atomic spheres, in second variation, with the spins along c and then along a, and positive where parallel to the atom's spin: Ir 0.155 and −0.008; O 0.009 and 0.003 μB.", "The remaining notes are on the crystal's structure and ground state.", "The crystal lies 84 meV per atom above another structure of this formula, a measured one (COD 9010357) in space group Cmcm.", "The magnetic order is undecided, since the lowest states are too close to rank with confidence.", "The Ir ions lie on a symmetry axis and, by a rough count from the net moment, may have their d level partly filled, and no run started from a Jahn–Teller distortion that alternates from ion to ion. So r²SCAN could have missed a gap that needs such a distortion, or an order of the orbitals or charges.", "The moments vanish in a run with spin–orbit coupling, so the magnetic order that is given may exist only without it."]}, "run_times": {"this_property": ["r²SCAN single point with force-theorem magnetic anisotropy (10 atoms, 7×7×7 k-mesh, spin-polarised): 79 s on 4 vCPUs (AMD EPYC).", "r²SCAN single point with force-theorem magnetic anisotropy (10 atoms, 7×7×7 k-mesh, 14×14×14 k-mesh for the non-self-consistent bands, spin-polarised): 70 s on 16 vCPUs (AMD EPYC).", "pymatgen, Ewald sums of magnetic dipoles: 1 s on 4 vCPUs (Intel Xeon).", "Together these used 24 vCPU-minutes."]}}